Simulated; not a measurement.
{"molecule": "SiCl3(hmds)", "what": "The cross section and rate for the ionisation of (bis(trimethylsilyl)amino)trichlorosilane by electrons, with its polarisability, in the gas", "formula": "C6H18Cl3NSi3", "ligands": {"hmds": "bis(trimethylsilyl)amido"}, "about": "Each species is calculated as one molecule in vacuum, in its lowest form found. Molecules are chosen to fill series, and some have never been made.", "series": ["The ions of MCl3(hmds), in the gas", "The ions of Si(hmds)X3, in the gas", "The ions of SiCl3X, in the gas"], "method": {"structure": "The lowest form found of the neutral, a singlet, from starts that the learned potential OrbMol-v2 proposed. It was relaxed in ωB97X-D3(BJ), in PySCF.", "cross_section": "The binary-encounter-Bethe (BEB) model of Kim and Rudd (Phys. Rev. A 50, 3954), a formula with no fitted constant, on the binding and kinetic energies of Hartree–Fock orbitals from PySCF 2.15.1. Those are in def2-TZVP. The level with the largest share (95%) of the orbital that ωB97X-D3(BJ)'s ion lacks is moved to ωB97M-V's vertical ionisation energy, as is any that lies above that, and the others keep Hartree–Fock's energies, which are often too deep. The rates depend strongly on those levels, so they're rougher than the peak. It's the total over all the ions that a collision gives, but leaves out excitation followed by autoionisation. Orbitals of like energies are listed together. Atoms beyond Ne have that basis uncontracted, and SBKJC core potentials, after Huo and Kim (Chem. Phys. Lett. 319, 576). Ionisation from those cores is left out.", "on_G₀W₀'s_levels": "The same sum, on ωB97X-D3(BJ)'s orbitals in that basis, with their binding energies from PySCF's G₀W₀ (density-fitted, by analytic continuation), and with no level moved. Each estimates a band of the photoelectron spectrum, without spin–orbit coupling, though beyond about 20 eV a real band often breaks up into satellites. Levels that DFT puts deeper than 40 eV only keep DFT's energies, and are marked so. A level's make-up is Löwdin's, in the free atoms' orbitals.", "dipole_and_polarisability": "ωB97M-V without its VV10 term, in PySCF, with all electrons in x2c-TZVPPall and diffuse functions. The polarisability is the electronic part alone, from the dipole in small static fields."}, "checks_against_measurements": ["On 13 measured peak cross sections of main-group molecules (etchants, CO2 and halides of Si, Ga, Ge and Sn), BEB on Hartree–Fock's levels is off by a mean of 1.54 Å² (20.6%), and it misses the limits that were set beforehand (20% in values, 50% in their differences, and 85% of those with the right sign). Its mean signed error is -9.8%, and its largest is 3.71 Å². Its differences between related molecules are 38% off, and 10 of the 11 that are clearly not zero have the right sign. On those 13, BEB on G₀W₀'s levels is off by 22.7%, and misses the limits too. On 7 more (alcohols, oxides of nitrogen and C2H2), which are too few to judge, the two are off by 12.5% and 20.6%, or 16.1% and 19.5% with a rough value for SiMe4.", "The rates, and the cross sections away from the peak, aren't checked.", "On 240 measured photoelectron bands up to 20 eV, of 50 small closed-shell molecules with no metal (matched in order), G₀W₀ is off by a mean of 0.24 eV (1.6%) and at most 1.0 eV, which passes the limit of 3% that was set beforehand. On 58 measured first bands of closed shells, many with heavy atoms, G₀W₀ is off by a mean of 0.15 eV (1.3%) and at most 0.5 eV, which passes the limit of 3% that was set beforehand. Radicals' aren't checked.", "On 16 measured polarisabilities (of hydrides, halides, three metallocenes and OsO4), ωB97M-V is off by a mean of 0.31 Å³ (3.6%), which passes the limit of 6% that was set beforehand, as do its trends. It had no case like this one, so this counts as unchecked."], "vertical_ionisation_energy_eV": {"ωB97M-V": 9.38, "PBE0-D3(BJ)": 8.99, "r²SCAN-D4": 8.74, "B2GP-PLYP-D3(BJ)": 9.4}, "Hartree–Fock_orbitals_[binding_eV,kinetic_eV,electrons]": [[10.8, 36.9, 2, "moved to the ionisation energy"], [11.8, 29.9, 4], [12.0, 28.5, 2], [12.4, 25.6, 4], [12.5, 25.4, 2], [13.2, 27.8, 6], [13.5, 25.2, 2], [13.6, 27.8, 2], [14.5, 27.3, 6], [14.8, 25.7, 8], [15.3, 23.8, 6], [15.8, 22.8, 6], [16.2, 22.4, 4], [17.1, 22.9, 2], [18.6, 24.9, 2], [19.4, 22.5, 2], [25.2, 33.0, 8], [26.4, 29.3, 4], [29.8, 14.9, 4], [30.4, 29.7, 2], [31.7, 27.0, 2], [304.9, 435.9, 12], [422.9, 601.8, 2]], "BEB_cross_section_Å²": {"10 eV": 0.0864, "12 eV": 0.409, "15 eV": 3.05, "20 eV": 11.4, "30 eV": 23.6, "50 eV": 33.6, "70 eV": 35.6, "100 eV": 34.4, "200 eV": 26.9, "500 eV": 15.6, "1000 eV": 9.37}, "its_peak": {"eV": 73, "Å²": 35.6}, "BEB_rate_coefficient_for_Maxwellian_electrons_m³_per_s": {"kT = 2 eV": {"value": 5e-16, "with_the_methods'_highest_and_lowest_ionisation_energies": [4.9e-16, 5.8e-16]}, "kT = 3 eV": {"value": 5e-15, "with_the_methods'_highest_and_lowest_ionisation_energies": [5e-15, 5.4e-15]}, "kT = 5 eV": {"value": 3.9e-14, "with_the_methods'_highest_and_lowest_ionisation_energies": [3.9e-14, 4e-14]}, "kT = 10 eV": {"value": 2.3e-13, "with_the_methods'_highest_and_lowest_ionisation_energies": [2.3e-13, 2.3e-13]}}, "on_G₀W₀'s_levels": {"G₀W₀_levels_[binding_eV,kinetic_eV,electrons,make-up]": [[9.7, 38.4, 2, "46% N 2p, 34% C 2p"], [10.9, 30.8, 4, "64% C 2p"], [11.1, 29.1, 2, "64% C 2p"], [11.5, 26.0, 4, "92% Cl 3p"], [11.7, 25.8, 2, "74% Cl 3p"], [12.2, 28.7, 6, "50% Cl 3p"], [12.5, 26.2, 4, "62% Cl 3p"], [13.5, 27.8, 6, "52% C 2p, 34% H 1s"], [13.9, 26.2, 8, "51% C 2p, 31% H 1s"], [14.4, 24.1, 6, "46% C 2p, 27% H 1s"], [14.7, 22.4, 2, "41% Cl 3p"], [14.7, 23.0, 4, "49% C 2p, 28% H 1s"], [15.1, 22.3, 4, "48% C 2p, 22% H 1s"], [15.7, 23.5, 2, "27% Cl 3p, 26% C 2p"], [16.8, 24.9, 2, "36% N 2p, 24% C 2p"], [17.6, 22.1, 2, "31% Cl 3p, 25% N 2p"], [22.1, 33.9, 8, "51% C 2s, 37% H 1s"], [23.1, 29.7, 4, "46% C 2s, 32% H 1s"], [25.1, 15.2, 4, "84% Cl 3s"], [25.4, 34.6, 2, "38% N 2s, 30% Cl 3s"], [26.6, 20.8, 2, "46% Cl 3s, 24% Si 3s"], [279.0, 435.5, 12, "99% C 1s", "DFT's"], [391.7, 601.3, 2, "100% N 1s", "DFT's"]], "BEB_cross_section_Å²": {"10 eV": 0.0309, "12 eV": 0.736, "15 eV": 4.96, "20 eV": 14.9, "30 eV": 28.5, "50 eV": 38.9, "70 eV": 40.6, "100 eV": 38.9, "200 eV": 30.0, "500 eV": 17.2, "1000 eV": 10.3}, "its_peak": {"eV": 69, "Å²": 40.6}, "BEB_rate_coefficient_for_Maxwellian_electrons_m³_per_s": {"kT = 2 eV": 7.2e-16, "kT = 3 eV": 7e-15, "kT = 5 eV": 5.1e-14, "kT = 10 eV": 2.8e-13}, "agreement": "Its first level, at 9.74 eV, is 4% above ωB97M-V's vertical ionisation energy. Its peak is 14% above that on Hartree–Fock's levels, and its rate at kT = 3 eV is 40% above theirs."}, "in_ωB97M-V": {"dipole_moment_D": 2.72, "mean_polarisability_Å³": 27.9}, "atoms_in_ωB97X-D3(BJ)_Å": "Si 0.000 0.000 0.000; Cl -1.743 1.055 -0.001; Cl 1.244 1.041 1.237; Cl 0.833 0.188 -1.859; C -2.298 -3.763 0.288; Si -1.106 -2.666 -0.652; C 0.113 -3.659 -1.661; C -2.174 -1.691 -1.838; N -0.199 -1.609 0.448; Si 0.785 -2.317 1.742; C 0.394 -1.518 3.383; C 0.413 -4.135 1.987; C 2.591 -2.200 1.282; H -2.715 -3.236 1.161; H -1.861 -4.709 0.630; H -3.139 -4.007 -0.382; H -0.418 -4.363 -2.321; H 0.813 -4.238 -1.041; H 0.707 -2.981 -2.295; H -1.645 -0.932 -2.427; H -2.589 -2.429 -2.545; H -3.020 -1.209 -1.326; H -0.688 -1.588 3.583; H 0.916 -2.067 4.184; H 0.685 -0.462 3.449; H 1.171 -4.500 2.701; H -0.573 -4.305 2.442; H 0.496 -4.751 1.082; H 2.933 -1.169 1.123; H 3.212 -2.645 2.077; H 2.777 -2.766 0.355", "run_times": ["ωB97X-D3(BJ) relaxations of a neutral species, with its vibrations, and its single points in four functionals and with spin–orbit coupling, and its ions at that structure, its Hartree–Fock orbitals and its dipole in small fields, in PySCF (31 atoms): 2,916 s on 16 vCPUs (Intel Xeon).", "ωB97X-D3(BJ) single points of a neutral and its cation, with the neutral's Hartree–Fock orbitals and G0W0 levels, in PySCF (31 atoms): 1,046 s on 16 vCPUs (AMD EPYC)."]}